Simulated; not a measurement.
{"formula": "NaNiUS4", "space_group": "P2_1/m", "property": "band gap", "method": {"name": "HSE06, without phonons or spin–orbit coupling", "program": "dft", "known_error": "In our tests HSE06 left no gap in two magnets that are measured to have one of about 1 eV or more."}, "notes": ["The calculation keeps the crystal's symmetry, so it could miss a gap that needs orbitals or charges to order, or atoms to pair.", "The remaining notes are on the crystal's structure and ground state.", "A partly filled 5f shell has several states in r²SCAN, and a calculation can end in one that is up to 0.1 eV per atom above the lowest, with another gap and another ranking of the magnetic orders.", "The ground state's moments on uranium are the spins alone, without the orbital moments that spin–orbit coupling brings. The real moments on uranium, and their order, may be quite different, or they may vanish.", "r²SCAN puts the filled 5f levels of uranium too high and the empty ones too low, which can close a gap.", "Without a U, r²SCAN can turn an insulating sulfide or selenide with moments into a metal, as r²SCAN did GaV₄S₈ in our tests, though most such metals had no gap in HSE06 either.", "r²SCAN can give a metal moments that are too large, or that the real one lacks, and can choose the wrong order."], "caution": "Some of these results are doubtful; see the notes after them.", "structure": {"cell": {"a": 6.645, "b": 5.661, "c": 8.125, "beta": 107.93}, "sites": [["Na", "2e", 0.2151, 0.25, 0.4391], ["Ni", "2e", 0.7259, 0.25, 0.8047], ["U", "2e", 0.2375, 0.25, 0.9391], ["S", "2e", 0.9169, 0.25, 0.0802], ["S", "2e", 0.938, 0.25, 0.6442], ["S", "4f", 0.4789, 0.5116, 0.7736]], "relaxed_in": "r²SCAN", "starting_structure": "a calculated one from the Alexandria database"}, "values": {"band_gap_eV": 0.0}, "ground_state": {"method": "r²SCAN", "program": "dft", "energy_above_hull_meV_per_atom": 132, "band_gap_eV": 0.0, "band_gap_with_spin_orbit_eV": 0.0, "magnetic_order": "antiferromagnetic"}, "notes_on_the_results": {"notes": ["HSE06's state is the lower of two that were found with the d or f orbitals filled differently, by 2 meV per atom.", "The remaining notes are on the crystal's structure and ground state.", "Spin–orbit coupling takes the ground state's density of states at the Fermi level from 0.40 to 0.48 per eV per atom."]}, "run_times": {"this_property": ["HSE06 single point with band energies, 2 runs (28 atoms, 24 k-points, bands at 10 k-points, spin-polarised): 47 to 57 min each on 32 vCPUs (Intel Xeon).", "PBEsol+U single point, 3 runs (28 atoms, 9 k-points, spin-polarised): 25 s to 1.9 min each on 4 vCPUs (Intel Xeon), summing to 3.1 min.", "PBEsol+U single point (28 atoms, 9 k-points, spin-polarised): 87 s on 16 vCPUs (Intel Xeon).", "PBEsol+U search for the lowest filling of the orbitals (28 atoms, 9 k-points, spin-polarised, light settings): 12 min on 4 vCPUs (Intel Xeon).", "Together these used 57 vCPU-hours."]}}